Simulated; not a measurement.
{"formula": "Sr2YSbO6", "space_group": "P2_1/c", "property": "shifts of the vibrations at Γ with pressure", "method": {"name": "harmonic modes at Γ, from force constants by perturbation theory in r²SCAN, in cells with 2% less and more volume, with the shape and atoms relaxed", "program": "The DFT code, with our own scripts for the modes and their slopes", "known_error": "In our tests on 14 insulators without moments, half of 62 measured slopes, all under 10 cm⁻¹ per GPa, were met within 0.4, and nine in ten within 1.1."}, "notes": ["A Grüneisen parameter is −d ln ν/d ln V, and a slope is that times the frequency over the bulk modulus, both at zero pressure and 0 K.", "In our tests, two codes' Grüneisen parameters differed by up to 0.15 for lines above 170 cm⁻¹, and mostly by up to 0.4 for those from 90 to 150, and none under 90 was compared. For a line near 90 cm⁻¹ that pressure softens fast, they were −5.9 and −4.4.", "Polar modes are taken at their transverse frequencies.", "The cell's angles change too, so the axes' changes needn't add up to the volume's.", "The values leave out spin–orbit coupling.", "The remaining notes are on the crystal's structure and ground state.", "The gap in r²SCAN is typically 20 to 30% too narrow, by our tests."], "caution": "The crystal's structure or ground state is in some doubt; see the notes after the results.", "structure": {"cell": {"a": 5.814, "b": 5.865, "c": 10.07, "beta": 125.03}, "sites": [["Sr", "4e", 0.2583, 0.0328, 0.7505], ["Y", "2a", 0, 0, 0], ["Sb", "2d", 0.5, 0, 0.5], ["O", "4e", 0.1893, 0.0201, 0.2651], ["O", "4e", 0.2683, 0.7008, 0.039], ["O", "4e", 0.3438, 0.228, 0.0414]], "relaxed_in": "r²SCAN", "starting_structure": "a calculated one from the Materials Project"}, "values": {"highest_mode_slope_cm-1_per_GPa": 6.5, "highest_mode_gruneisen_parameter": 1.27, "least_gruneisen_parameter_of_modes_from_50_cm-1": 0.3, "modes": [{"frequency_cm-1": 94, "symmetry": "Au", "allowed_in": "infrared", "gruneisen_parameter": 1.5, "slope_cm-1_per_GPa": 1.0, "kinetic_energy_and_motion": "Sr 67%"}, {"frequency_cm-1": 98, "symmetry": "Ag", "allowed_in": "Raman", "gruneisen_parameter": 2.2, "slope_cm-1_per_GPa": 1.5, "kinetic_energy_and_motion": "Sr 77%, O 23%"}, {"frequency_cm-1": 102, "symmetry": "Bu", "allowed_in": "infrared", "gruneisen_parameter": 2.5, "slope_cm-1_per_GPa": 1.7, "kinetic_energy_and_motion": "Sr 77%, Y 19%"}, {"frequency_cm-1": 109, "symmetry": "Au", "allowed_in": "infrared", "gruneisen_parameter": 2.2, "slope_cm-1_per_GPa": 1.6, "kinetic_energy_and_motion": "Sr 76%"}, {"frequency_cm-1": 112, "symmetry": "Ag", "allowed_in": "Raman", "gruneisen_parameter": 2.4, "slope_cm-1_per_GPa": 1.9, "kinetic_energy_and_motion": "Sr 58%, O 42%"}, {"frequency_cm-1": 114, "symmetry": "Bg", "allowed_in": "Raman", "gruneisen_parameter": 1.9, "slope_cm-1_per_GPa": 1.5, "kinetic_energy_and_motion": "Sr 92%"}, {"frequency_cm-1": 116, "symmetry": "Bu", "allowed_in": "infrared", "gruneisen_parameter": 1.4, "slope_cm-1_per_GPa": 1.1, "kinetic_energy_and_motion": "Sb 40%, O 33%, Sr 16%"}, {"frequency_cm-1": 127, "symmetry": "Ag", "allowed_in": "Raman", "gruneisen_parameter": 2.7, "slope_cm-1_per_GPa": 2.4, "kinetic_energy_and_motion": "Sr 93%"}, {"frequency_cm-1": 128, "symmetry": "Au", "allowed_in": "infrared", "gruneisen_parameter": 1.6, "slope_cm-1_per_GPa": 1.4, "kinetic_energy_and_motion": "Sr 33%, Sb 31%, Y 18%"}, {"frequency_cm-1": 137, "symmetry": "Bg", "allowed_in": "Raman", "gruneisen_parameter": 2.4, "slope_cm-1_per_GPa": 2.2, "kinetic_energy_and_motion": "Sr 86%"}, {"frequency_cm-1": 140, "symmetry": "Bu", "allowed_in": "infrared", "gruneisen_parameter": 2.4, "slope_cm-1_per_GPa": 2.3, "kinetic_energy_and_motion": "Sr 49%, Sb 24%"}, {"frequency_cm-1": 142, "symmetry": "Bg", "allowed_in": "Raman", "gruneisen_parameter": 1.6, "slope_cm-1_per_GPa": 1.6, "kinetic_energy_and_motion": "O 88%"}, {"frequency_cm-1": 144, "symmetry": "Au", "allowed_in": "infrared", "gruneisen_parameter": 2.5, "slope_cm-1_per_GPa": 2.4, "kinetic_energy_and_motion": "Sr 56%, Sb 22%, O 17%"}, {"frequency_cm-1": 151, "symmetry": "Bg", "allowed_in": "Raman", "gruneisen_parameter": 1.7, "slope_cm-1_per_GPa": 1.8, "kinetic_energy_and_motion": "O 72%, Sr 28%"}, {"frequency_cm-1": 152, "symmetry": "Bu", "allowed_in": "infrared", "gruneisen_parameter": 2.6, "slope_cm-1_per_GPa": 2.7, "kinetic_energy_and_motion": "Sr 59%, O 18%, Sb 16%"}, {"frequency_cm-1": 154, "symmetry": "Bg", "allowed_in": "Raman", "gruneisen_parameter": 1.7, "slope_cm-1_per_GPa": 1.8, "kinetic_energy_and_motion": "Sr 68%, O 32%"}, {"frequency_cm-1": 158, "symmetry": "Au", "allowed_in": "infrared", "gruneisen_parameter": 0.3, "slope_cm-1_per_GPa": 0.4, "kinetic_energy_and_motion": "Sb 47%, Y 39%"}, {"frequency_cm-1": 171, "symmetry": "Ag", "allowed_in": "Raman", "gruneisen_parameter": 2.25, "slope_cm-1_per_GPa": 2.6, "kinetic_energy_and_motion": "Sr 61%, O 39%"}, {"frequency_cm-1": 203, "symmetry": "Au", "allowed_in": "infrared", "gruneisen_parameter": 1.78, "slope_cm-1_per_GPa": 2.5, "kinetic_energy_and_motion": "Y 49%, O 30%, Sb 19%"}, {"frequency_cm-1": 214, "symmetry": "Ag", "allowed_in": "Raman", "gruneisen_parameter": 0.88, "slope_cm-1_per_GPa": 1.3, "kinetic_energy_and_motion": "O 94%"}, {"frequency_cm-1": 219, "symmetry": "Bu", "allowed_in": "infrared", "gruneisen_parameter": 1.96, "slope_cm-1_per_GPa": 3.0, "kinetic_energy_and_motion": "Y 43%, O 38%"}, {"frequency_cm-1": 231, "symmetry": "Bu", "allowed_in": "infrared", "gruneisen_parameter": 1.11, "slope_cm-1_per_GPa": 1.8, "kinetic_energy_and_motion": "Y 64%, O 29%"}, {"frequency_cm-1": 232, "symmetry": "Au", "allowed_in": "infrared", "gruneisen_parameter": 0.97, "slope_cm-1_per_GPa": 1.6, "kinetic_energy_and_motion": "O 51%, Y 42%"}, {"frequency_cm-1": 232, "symmetry": "Bu", "allowed_in": "infrared", "gruneisen_parameter": 1.03, "slope_cm-1_per_GPa": 1.6, "kinetic_energy_and_motion": "Y 66%, O 26%"}, {"frequency_cm-1": 235, "symmetry": "Au", "allowed_in": "infrared", "gruneisen_parameter": 1.17, "slope_cm-1_per_GPa": 1.9, "kinetic_energy_and_motion": "Y 51%, O 42%"}, {"frequency_cm-1": 246, "symmetry": "Ag", "allowed_in": "Raman", "gruneisen_parameter": 2.32, "slope_cm-1_per_GPa": 3.9, "kinetic_energy_and_motion": "O 96%"}, {"frequency_cm-1": 255, "symmetry": "Au", "allowed_in": "infrared", "gruneisen_parameter": 1.05, "slope_cm-1_per_GPa": 1.8, "kinetic_energy_and_motion": "O 77%"}, {"frequency_cm-1": 260, "symmetry": "Au", "allowed_in": "infrared", "gruneisen_parameter": 1.51, "slope_cm-1_per_GPa": 2.7, "kinetic_energy_and_motion": "O 65%"}, {"frequency_cm-1": 261, "symmetry": "Bg", "allowed_in": "Raman", "gruneisen_parameter": 1.99, "slope_cm-1_per_GPa": 3.6, "kinetic_energy_and_motion": "O 90%"}, {"frequency_cm-1": 275, "symmetry": "Bu", "allowed_in": "infrared", "gruneisen_parameter": 0.81, "slope_cm-1_per_GPa": 1.5, "kinetic_energy_and_motion": "O 78%"}, {"frequency_cm-1": 278, "symmetry": "Bu", "allowed_in": "infrared", "gruneisen_parameter": 0.79, "slope_cm-1_per_GPa": 1.5, "kinetic_energy_and_motion": "O 79%"}, {"frequency_cm-1": 306, "symmetry": "Au", "allowed_in": "infrared", "gruneisen_parameter": 1.62, "slope_cm-1_per_GPa": 3.4, "kinetic_energy_and_motion": "O 89%"}, {"frequency_cm-1": 328, "symmetry": "Bu", "allowed_in": "infrared", "gruneisen_parameter": 1.6, "slope_cm-1_per_GPa": 3.6, "kinetic_energy_and_motion": "O 80%"}, {"frequency_cm-1": 334, "symmetry": "Au", "allowed_in": "infrared", "gruneisen_parameter": 0.79, "slope_cm-1_per_GPa": 1.8, "kinetic_energy_and_motion": "Sb 46%, O 45%"}, {"frequency_cm-1": 338, "symmetry": "Ag", "allowed_in": "Raman", "gruneisen_parameter": 0.72, "slope_cm-1_per_GPa": 1.7, "kinetic_energy_and_motion": "O 99%"}, {"frequency_cm-1": 346, "symmetry": "Bu", "allowed_in": "infrared", "gruneisen_parameter": 1.06, "slope_cm-1_per_GPa": 2.5, "kinetic_energy_and_motion": "O 58%, Sb 35%"}, {"frequency_cm-1": 355, "symmetry": "Bu", "allowed_in": "infrared", "gruneisen_parameter": 1.15, "slope_cm-1_per_GPa": 2.8, "kinetic_energy_and_motion": "O 62%, Sb 33%"}, {"frequency_cm-1": 366, "symmetry": "Bg", "allowed_in": "Raman", "gruneisen_parameter": 1.06, "slope_cm-1_per_GPa": 2.7, "kinetic_energy_and_motion": "O 99%"}, {"frequency_cm-1": 378, "symmetry": "Bu", "allowed_in": "infrared", "gruneisen_parameter": 0.52, "slope_cm-1_per_GPa": 1.4, "kinetic_energy_and_motion": "O 60%, Sb 27%"}, {"frequency_cm-1": 392, "symmetry": "Au", "allowed_in": "infrared", "gruneisen_parameter": 0.79, "slope_cm-1_per_GPa": 2.1, "kinetic_energy_and_motion": "O 65%, Sb 25%"}, {"frequency_cm-1": 394, "symmetry": "Bg", "allowed_in": "Raman", "gruneisen_parameter": 0.73, "slope_cm-1_per_GPa": 2.0, "kinetic_energy_and_motion": "O 99%"}, {"frequency_cm-1": 404, "symmetry": "Ag", "allowed_in": "Raman", "gruneisen_parameter": 0.93, "slope_cm-1_per_GPa": 2.6, "kinetic_energy_and_motion": "O 100%"}, {"frequency_cm-1": 409, "symmetry": "Ag", "allowed_in": "Raman", "gruneisen_parameter": 0.93, "slope_cm-1_per_GPa": 2.6, "kinetic_energy_and_motion": "O 100%"}, {"frequency_cm-1": 437, "symmetry": "Bg", "allowed_in": "Raman", "gruneisen_parameter": 0.99, "slope_cm-1_per_GPa": 3.0, "kinetic_energy_and_motion": "O 100%"}, {"frequency_cm-1": 463, "symmetry": "Au", "allowed_in": "infrared", "gruneisen_parameter": 0.79, "slope_cm-1_per_GPa": 2.5, "kinetic_energy_and_motion": "O 76%, Sb 15%"}, {"frequency_cm-1": 560, "symmetry": "Ag", "allowed_in": "Raman", "gruneisen_parameter": 1.87, "slope_cm-1_per_GPa": 7.2, "kinetic_energy_and_motion": "O 100%; stretches Sb–O"}, {"frequency_cm-1": 563, "symmetry": "Bg", "allowed_in": "Raman", "gruneisen_parameter": 1.83, "slope_cm-1_per_GPa": 7.1, "kinetic_energy_and_motion": "O 100%; stretches Sb–O"}, {"frequency_cm-1": 564, "symmetry": "Ag", "allowed_in": "Raman", "gruneisen_parameter": 1.83, "slope_cm-1_per_GPa": 7.1, "kinetic_energy_and_motion": "O 100%; stretches Sb–O"}, {"frequency_cm-1": 598, "symmetry": "Bu", "allowed_in": "infrared", "gruneisen_parameter": 1.71, "slope_cm-1_per_GPa": 7.0, "kinetic_energy_and_motion": "O 94%; stretches Sb–O"}, {"frequency_cm-1": 599, "symmetry": "Au", "allowed_in": "infrared", "gruneisen_parameter": 1.77, "slope_cm-1_per_GPa": 7.3, "kinetic_energy_and_motion": "O 93%; stretches Sb–O"}, {"frequency_cm-1": 602, "symmetry": "Au", "allowed_in": "infrared", "gruneisen_parameter": 1.69, "slope_cm-1_per_GPa": 7.0, "kinetic_energy_and_motion": "O 94%; stretches Sb–O"}, {"frequency_cm-1": 608, "symmetry": "Bu", "allowed_in": "infrared", "gruneisen_parameter": 1.7, "slope_cm-1_per_GPa": 7.1, "kinetic_energy_and_motion": "O 94%; stretches Sb–O"}, {"frequency_cm-1": 611, "symmetry": "Au", "allowed_in": "infrared", "gruneisen_parameter": 1.65, "slope_cm-1_per_GPa": 7.0, "kinetic_energy_and_motion": "O 94%; stretches Sb–O"}, {"frequency_cm-1": 615, "symmetry": "Bu", "allowed_in": "infrared", "gruneisen_parameter": 1.63, "slope_cm-1_per_GPa": 6.9, "kinetic_energy_and_motion": "O 94%; stretches Sb–O"}, {"frequency_cm-1": 695, "symmetry": "Bg", "allowed_in": "Raman", "gruneisen_parameter": 1.32, "slope_cm-1_per_GPa": 6.3, "kinetic_energy_and_motion": "O 99%; stretches Sb–O"}, {"frequency_cm-1": 729, "symmetry": "Bg", "allowed_in": "Raman", "gruneisen_parameter": 1.27, "slope_cm-1_per_GPa": 6.4, "kinetic_energy_and_motion": "O 100%; stretches Sb–O"}, {"frequency_cm-1": 743, "symmetry": "Ag", "allowed_in": "Raman", "gruneisen_parameter": 1.27, "slope_cm-1_per_GPa": 6.5, "kinetic_energy_and_motion": "O 100%; stretches Sb–O"}], "bulk_modulus_GPa": 145, "percent_change_of_axes_for_1_percent_of_volume": {"a": 0.32, "b": 0.35, "c": 0.33}}, "ground_state": {"method": "r²SCAN", "program": "dft", "energy_above_hull_meV_per_atom": 0, "magnetic_order": "none"}, "notes_on_the_results": {"notes": ["A separate calculation of its harmonic spectrum, by frozen waves, found no imaginary mode at its own wavevectors.", "The remaining notes are on the crystal's structure and ground state.", "Learned potentials relaxed some other structures of this formula and put them higher, and DFT didn't calculate them, so one may still be lower."]}, "run_times": {"this_property": ["r²SCAN relaxation in a fixed cell, 9 runs (20 atoms, 150 k-points): from 10 s (1 step) to 24 s (4 steps) on 16 vCPUs (AMD EPYC), summing to 2.7 min.", "r²SCAN DFPT Γ-point phonons with their ground state, 3 runs (20 atoms, 36 k-points): 27 to 34 s each on 16 vCPUs (AMD EPYC), summing to 93 s.", "Together these used 68 vCPU-minutes."]}}